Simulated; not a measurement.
{"step": "AlH3(N(CH3)3)* → AlH3* + N(CH3)3*", "face": "Co(0001)", "about": "Part of a network of reactions for the thermal atomic layer deposition of Co on itself. The slab was cut from the crystal at rev-vdW-DF2's lattice (a = 2.478, c = 4.003 Å), and is 6.0 Å thick, with its lowest 50% of atoms held. It's a magnet in rev-vdW-DF2, with up to 1.7 μB on an atom, and the learned potentials that proposed its structures take no spin. In rev-vdW-DF2's tests of this slab with Cl, CO and an adatom, a finer k-mesh than the energies' moved an energy of adsorption by up to 0.02 eV (1.2%), a wider cell (where the site was the same) by 0.01 eV (0.7%), and more held layers by 0.02 eV (0.9%), where the percentages are of those energies' mean size. r²SCAN+rVV10 makes the clean slab a stronger magnet than rev-vdW-DF2 does (1.80 μB an atom against 1.67), and can stand apart on it: counted from CH₄ and H₂, it puts a C atom 0.67 eV higher, against at most 0.13 on the pure metals without spin.", "method": "Plane-wave PAW DFT in our DFT code. rev-vdW-DF2 made the structures and vibrations, from starts that learned potentials proposed, and r²SCAN+rVV10, optB88-vdW and RPBE are single points on those structures. optB88-vdW is close kin to rev-vdW-DF2, so their agreement shows little, and RPBE has no dispersion, so it binds large fragments too weakly. A star marks what is adsorbed. Each fragment is alone in its cell on a clean face, where a film that grows is crowded and rough. Energies are electronic, with no zero-point energy unless they say so. The slab is Co64, with its lowest 32 atoms held, in a cell of 0.85 nm² by 25 Å, with a dipole correction. Its k-mesh is 2×2 shifted for structures and 3×3 shifted for energies, which are extrapolated from a Gaussian smearing of 0.2 eV. Each energy had a search for lower electronic states. rev-vdW-DF2's also tested for a magnet, and the other methods have spin only where it found one. Wavenumbers are with the slab held still, so by the reduced mass the stretch of a bond to one of its atoms is too low, by up to about half where that atom is much the lighter. Reactants and products are each at their lowest found, and apart, from runs that aren't among those timed here. For a metal complex that any cycle doses, a whole silane, H2, O2, O3 and N2O, that is only among the forms in which it lands from the gas. Free molecules and solids were relaxed in rev-vdW-DF2 too, in cells and meshes of their own, and each method has one cutoff for them and the slab. Atoms count as bonded within 1.22 times the sum of their covalent radii plus 0.1 Å, and hollows of different stacking aren't told apart.", "search": "The learned potential PET-MAD began 36 scans and 80 guesses with the bonds half made, and refined the lowest. Another learned potential climbed from 32 copies of the lowest tops. DFT tried 4 of the lowest paths, and a lower one may exist. Moves between sites and conformers are taken to be faster than the step. One calculator jumped between all these structures, which is the likely cause of any warning on its trajectory's energy.", "known_errors": ["Against 15 barriers of small molecules on Ru, Rh, Ir and NiAl, derived from measurements (three are those of functionals that match molecular beams, one of them RPBE), the mean absolute error was 0.41 eV (46% of the mean size) in rev-vdW-DF2, 0.50 (55%) in r²SCAN+rVV10, 0.35 (39%) in optB88-vdW and 0.16 (18%) in RPBE. On average rev-vdW-DF2 put the 7 from the gas 0.56 eV (77%) too low, the 5 splittings on the surface 0.29 eV (31%) too low and the 3 recombinations 0.28 eV (22%) too high. In rev-vdW-DF2, 29 differences between them of over 0.2 eV (0.87 on average) were 58% off, and 86% had the right sign. So rev-vdW-DF2 missed our pass mark (0.2 eV and 25%, with differences under 50% off and 85% right in sign). RPBE met it. Trends between faces are barely tested. No measured case had a halogen, a precursor or a large ligand, or was on Mo or a silicide.", "In all 26 whole reactions that were checked against tabulated enthalpies (of metal halides, carbonyls and RuO₄), all four methods put the way from the gaseous precursor to the film too far uphill, by a mean 1.6 to 1.9 eV a molecule (47% to 57% of the mean size). Their spread doesn't show this error, and how it's shared among the steps is unknown.", "A random 162 steps were searched again on PET-MAD alone, about three times as hard and from another seed. In rev-vdW-DF2 its top was over 0.1 eV lower (about 14% of a typical barrier) in 24, and that much higher in 11. Only 10 of the lower ones were converged saddles that lead to the products, and those were at most 0.5 eV lower.", "As a test of the program alone, VASP made r²SCAN+rVV10 single points on the same structures for 1099 steps of smaller fragments without spin. Its barriers differed from our DFT code's by a mean 0.004 eV (0.6% of their mean size), and by at most 0.03."], "outcome": "On the lowest proposed path DFT found no saddle, and its products relaxed straight back to the reactants. The path may rise further, so the barrier is a lower bound for it. The top is no stationary point: DFT relaxed it with its reacting coordinates held where PET-MAD's path was highest, and with springs on any other bond within the adsorbate that was about to part.", "top_above_the_reactants_eV": {"rev-vdW-DF2": 1.57, "r²SCAN+rVV10": 1.75, "optB88-vdW": 1.58, "RPBE": 1.02, "range": "0.73 eV, 49% of their mean size (0.18 eV without RPBE)"}, "top_above_the_free_molecule_eV": {"rev-vdW-DF2": -1.34, "r²SCAN+rVV10": -1.3, "optB88-vdW": -1.16, "RPBE": -0.68, "range": "0.66 eV, 59% of their mean size (0.18 eV without RPBE)", "signs": "agree"}, "reaction_energy_eV": {"rev-vdW-DF2": 0.85, "r²SCAN+rVV10": 0.85, "optB88-vdW": 0.84, "RPBE": 1.25, "range": "0.41 eV, 43% of their mean size (0.01 eV without RPBE)", "signs": "agree"}, "rates": {"about": "By transition-state theory, at kT/h over the highest in free energy of the top and the two sides, with no tunnelling, diffusion or count of equivalent paths. Where two fragments meet, a constant is per site, and is to be multiplied by both coverages. The adsorbate's atoms vibrate harmonically on a rigid slab, with imaginary modes and those under 50 cm⁻¹ raised to that, which understates the entropy of what is loosely bound.", "°C": [200, 300, 400], "forward": {"rev-vdW-DF2_zero_point_change_to_the_top_eV": -0.09, "rev-vdW-DF2_prefactor_over_the_top_at_300_°C_per_s": "4.3e+13", "log10_rate_constant_per_s": {"rev-vdW-DF2": [-2.1, 0.7, 2.6], "r²SCAN+rVV10": [-4.0, -0.9, 1.3], "optB88-vdW": [-2.3, 0.5, 2.5], "RPBE": [0.3, 2.6, 4.2], "range": [4.3, 3.5, 2.9], "range_without_RPBE": [1.9, 1.6, 1.3]}}, "backward": {"rev-vdW-DF2_zero_point_change_to_the_top_eV": -0.02, "rev-vdW-DF2_prefactor_over_the_top_at_300_°C_per_s": "6.9e+13", "log10_rate_constant_per_s": {"rev-vdW-DF2": [6.3, 7.7, 8.7], "r²SCAN+rVV10": [4.5, 6.1, 7.3], "optB88-vdW": [6.0, 7.4, 8.4], "RPBE": [13.0, 13.1, 13.1], "range": [8.5, 7.0, 5.8], "range_without_RPBE": [1.8, 1.6, 1.4]}}, "from_the_gas": {"about": "Of an ideal gas that is trapped at every collision, and then either leaves or takes this step, on 15 sites a nm².", "collisions_per_site_and_s_at_10_Pa": [8600.0, 7800.0, 7200.0], "log10_chance_per_collision": {"rev-vdW-DF2": [0.0, 0.0, 0.0], "r²SCAN+rVV10": [0.0, 0.0, 0.0], "optB88-vdW": [0.0, 0.0, 0.0], "RPBE": [-0.1, -0.4, -0.7], "range": [0.1, 0.4, 0.7], "range_without_RPBE": [0.0, 0.0, 0.0]}}}, "in_rev-vdW-DF2": {"apart": {"AlH3(N(CH3)3)*": "Al to 3 Co; H to 1 Co (×3)", "AlH3*": "Al to 3 Co; H to 1 Co (×3)", "N(CH3)3*": "N to 1 Co"}, "along_the_path": {"before": {"eV_against_the_top_on_the_structures_mesh": -1.58, "parting_Al1–N6_Å": 2.0, "bonded": "Al to 3 Co; H to 1 Co (×3)"}, "top": {"eV_against_the_top_on_the_structures_mesh": 0.0, "parting_Al1–N6_Å": 3.79, "bonded": "Al to 3 Co; H to 1 Co (×3)"}}, "at_the_top": {"bonds_to_the_slab_Å": {"Al1–Co(s)": [2.32, 2.32, 2.32], "H15–Co(s)": [1.65], "H16–Co(s)": [1.65], "H17–Co(s)": [1.65]}, "own_bonds_Å": {"C2–N6": 1.46, "N6–C7": 1.46, "N6–C11": 1.46, "Al1–H15": 1.76, "Al1–H16": 1.76, "Al1–H17": 1.76}, "bader_charge_e": 0.37, "bader_charges_e": {"Al1": 1.94, "C2": 0.34, "N6": -0.98, "C7": 0.34, "C11": 0.34}, "work_function_eV": {"clean": 5.21, "with_it": 3.82}, "d_band_centre_of_the_bonded_atoms_when_clean_eV": -1.39, "moment_of_the_cell_μB": {"clean": 106.89, "with_it": 105.56}, "largest_move_of_a_slab_atom_Å": 0.13, "wavenumbers_cm-1": "31i 38 50 54 63 64 206 207 256 272 272 289 355 356 358 367 417 418 820 829 909 914 1031 1032 1037 1087 1087 1168 1264 1264 1347 1360 1362 1394 1394 1431 1431 1432 1435 1450 1459 1459 2817 2818 2833 2976 2976 2977 3020 3022 3022", "structure_Å": "Al1 0.00 0.00 1.78; C2 -1.27 0.59 6.00; H3 -1.23 1.63 5.65; H4 -2.16 0.12 5.56; H5 -1.38 0.60 7.10; N6 -0.07 -0.12 5.57; C7 1.14 0.53 6.06; H8 1.19 0.53 7.17; H9 2.02 0.01 5.67; H10 1.17 1.57 5.71; C11 -0.12 -1.52 5.94; H12 -0.15 -1.67 7.04; H13 0.77 -2.04 5.55; H14 -1.01 -1.99 5.50; H15 0.01 1.76 1.69; H16 -1.52 -0.89 1.69; H17 1.52 -0.88 1.68; Co(s) 1.33 -0.77 0.05; Co(s) 0.00 1.54 0.05; Co(s) -1.34 -0.77 0.05"}}, "notes": ["In RPBE the top lies below the reactants or the products, so the barrier is only the rise to the higher of those."], "doubts": ["Some of these results are doubtful; see the notes after them."], "notes_on_the_results": {"doubts": ["On PET-MAD the molecule broke as it landed in 80 of 112 tries, so it probably also has a faster way to split than this one."]}, "run_times": ["a search for a fragment's poses with the learned potential PET-MAD (81 atoms): 1,495 s on 16 vCPUs (AMD EPYC).", "a search for a step's saddles with the learned potential PET-MAD (81 atoms): 5,067 s on 16 vCPUs (Intel Xeon).", "rev-vdW-DF2 search for a saddle and its ends in our DFT code, with the learned potential PET-MAD choosing the steps (81 atoms): 2,045 s on 16 vCPUs (AMD EPYC).", "rev-vdW-DF2 relaxation of a slab in our DFT code (64 atoms): 82 s on 16 vCPUs (Intel Xeon).", "rev-vdW-DF2 single point on a slab in our DFT code, with a search for lower electronic states, 3 runs (64 to 81 atoms): 125 to 431 s each on 16 vCPUs (AMD EPYC, Intel Xeon).", "r²SCAN+rVV10 single point on a slab in our DFT code, with a search for lower electronic states, 2 runs (64 to 81 atoms): 276 to 301 s each on 16 vCPUs (AMD EPYC).", "optB88-vdW single point on a slab in our DFT code, with a search for lower electronic states, 2 runs (64 to 81 atoms): 136 to 184 s each on 16 vCPUs (AMD EPYC).", "RPBE single point on a slab in our DFT code, with a search for lower electronic states, 2 runs (64 to 81 atoms): 103 to 134 s each on 16 vCPUs (AMD EPYC).", "searches for saddles and their ends with a learned potential, and not DFT (81 atoms): 9 s on one shared H100.", "rev-vdW-DF2 force constants of an adsorbate by finite differences in our DFT code, 3 runs (81 atoms): 606 to 2,951 s each on 16 vCPUs (AMD EPYC, Intel Xeon)."]}